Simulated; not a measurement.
{"formula": "Pu3PN3", "space_group": "R-3", "property": "electric field gradients and quadrupole couplings", "method": {"name": "r²SCAN", "program": "dft", "known_error": "In our tests on 74 crystals, none a known magnet or with a U, 83 quadrupole couplings lay typically 10% from the measured ones, but small ones can be far off, and in four salts with nearly degenerate d orbitals Fe's Mössbauer splittings were mostly 1.6 to 3 times too large."}, "notes": ["The gradients are for atoms at rest. Vzz is the tensor's principal value of largest size. A coupling is the size of eQVzz/h, for the isotope's tabulated quadrupole moment Q (Stone, IAEA, INDC(NDS)-0833, 2021).", "Spin–orbit coupling is left out, which can move the gradients at and beside Pu. In our tests it moved some heavy elements' by next to nothing, and Bi's in Bi₂Se₃ by over half.", "The gradients are those of the magnetic state, whose order, uneven filling of the orbitals or slight distortion can give a site a gradient or an asymmetry that the structure's symmetry forbids. Where it makes a site's atoms differ, the largest is given. An NQR line leaves out the hyperfine field of that order, which would split it.", "The remaining notes are on the crystal's structure and ground state.", "A partly filled 5f shell has several states in r²SCAN, and a calculation can end in one that is up to 0.1 eV per atom above the lowest, with another gap and another ranking of the magnetic orders.", "r²SCAN puts the filled 5f levels of plutonium too high and the empty ones too low, so the real gap may be much wider than r²SCAN's. Spin–orbit coupling, which is left out, splits the 5f bands of plutonium, and may change the band gap markedly.", "r²SCAN can choose the wrong magnetic order, or give one to a crystal that really has none."], "caution": "Some of these results are doubtful; see the notes after them.", "structure": {"cell": {"a": 6.659, "c": 19.985}, "sites": [["Pu", "18f", 0.0037, 0.3526, 0.4027], ["P", "6c", 0, 0, 0.1663], ["N", "18f", 0.0068, 0.3235, 0.6237]], "relaxed_in": "r²SCAN", "starting_structure": "a calculated one from the Alexandria database"}, "values": {"sites": {"Pu": {"Vzz_1e21_V_per_m2": null}, "P": {"Vzz_1e21_V_per_m2": -0.35, "asymmetry": 0.0}, "N": {"Vzz_1e21_V_per_m2": -0.57, "asymmetry": 0.91, "Vzz_axis": "at 39° to its shortest bond (to Pu)", "isotope": "14N", "quadrupole_coupling_size_MHz": 0.284, "highest_NQR_line_MHz": 0.277}}}, "ground_state": {"method": "r²SCAN", "program": "dft", "energy_above_hull_meV_per_atom": 65, "magnetic_order": "ferromagnetic", "kind_of_order_is_decided_in_this_method": false}, "notes_on_the_results": {"notes": ["In 10²¹ V/m², Vzz comes out as +34.8 (asymmetry 0.19) at Pu. That isn't given as a value, since the f shell may be partly filled, and this calculation can't be relied on for which of its orbitals are filled.", "By Löwdin's projections, N's p orbital along the axis of Vzz holds 1.31 electrons, and the two across it 1.30 each on average. These counts move charge from anions to cations, so they compare only between sites with like neighbours, and to about 0.03 electron. In our tests an imbalance of under 0.2 electron followed the gradient poorly.", "Where the asymmetry is near 1, Vzz's sign and axis say little.", "The remaining notes are on the crystal's structure and ground state.", "The ground state's moments on plutonium are the spins alone, without the orbital moments that spin–orbit coupling brings. The real moments on plutonium, and their order, may be quite different, or they may vanish.", "The magnetic order is undecided, since the states that were compared may fill their orbitals differently."]}, "run_times": {"this_property": ["r²SCAN single point with electric field gradients (14 atoms, 432 k-points, spin-polarised): 16 min on 16 vCPUs (Intel Xeon).", "r²SCAN single point (14 atoms, 432 k-points, spin-polarised): 17 min on 16 vCPUs (Intel Xeon).", "Together these used 8.8 vCPU-hours."]}}